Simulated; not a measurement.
{"step": "Ir(MeCp)(chd)* + O* → Ir(cyclo[CH2CHCHCHCHCH])(MeCp)* + OH*", "covered_by": "O*, 14 in the cell, or 7.7 a nm²", "abbreviations": {"MeCp": "methylcyclopentadienyl, C6H7", "chd": "1,3-cyclohexadiene, C6H8"}, "face": "Ir(211)", "about": "Part of a network of reactions for the thermal atomic layer deposition of Ir on itself. The slab was cut from the crystal at rev-vdW-DF2's lattice (a = 3.859 Å), and is 8.5 Å thick, with its lowest 50% of atoms held. It has (111) terraces three atoms wide, between (100) steps. In rev-vdW-DF2's tests of this slab with Cl, CO and an adatom, a finer k-mesh than the energies' moved an energy of adsorption by up to 0.008 eV (0.4%), a wider cell (where the site was the same) by 0.009 eV (0.5%), and more held layers by 0.02 eV (1.2%), where the percentages are of those energies' mean size.", "method": "Plane-wave PAW DFT in our DFT code. rev-vdW-DF2 made the structures and vibrations, from starts that learned potentials proposed, and r²SCAN+rVV10, optB88-vdW and RPBE are single points on those structures. optB88-vdW is close kin to rev-vdW-DF2, so their agreement shows little. RPBE has no dispersion, so it binds large fragments too weakly, to the slab and to each other. A star marks what is adsorbed. Energies are electronic, with no zero-point energy unless they say so. PET-MAD ran with D3 dispersion. The slab is Ir120, with its lowest 60 atoms held, in a cell of 1.82 nm² by 27.5 Å, with a dipole correction. Its k-mesh is 2×2 shifted for structures and 2×2 shifted for energies, which are extrapolated from a Gaussian smearing of 0.2 eV. Each energy had a search for lower electronic states. rev-vdW-DF2's also tested for a magnet, and the other methods have spin only where it found one. In a bond or a structure the slab's atoms are marked (s) and the layer's (l), and z is from the slab's highest atom under the layer alone. Atoms count as bonded within 1.22 times the sum of their covalent radii plus 0.1 Å, and hollows of different stacking aren't told apart. Wavenumbers are with the slab held still, so by the reduced mass the stretch of a bond to one of its atoms is too low, by up to about half where that atom is much the lighter. The layer is held still too, so the stretch of a heavy atom's bond to one of its light atoms can be several times too low. The layer's copies are spectators, and whatever the equation names is added to them. Every structure has that same count, which stay whole on the slab but are arranged anew, and its energy is taken against the layer alone, as its own search arranged it, which needn't be the lowest way. What is added can squeeze the spectators into the rest of a small cell, which can cost more than on a wide face at this coverage. Only a metal atom that is added, bare or in a complex, may bond to spectators, and not if one of its ligands is their like. Any other bond to one counts as another species, and so as another step. Whether such a layer would form, or last at a process's temperature, isn't tested here. Each reactant and product is at its lowest found, in a cell of its own with the whole layer. But Ir(MeCp)(chd)* was sought by landing the free molecule, so a lower form may lie behind a barrier. A path may pass through such a form, and the values still count from the given one.", "the_layer_alone_in_rev-vdW-DF2": {"copies_by_their_bonds": {"O to 2 Ir": 10, "O to 3 Ir": 4}}, "search": "The learned potential PET-MAD began 18 scans and 40 guesses with the bonds half made, tried tops in 64 further arrangements of the spectators, and refined the lowest. Another search began from a low pose of Ir(MeCp)(chd)* that DFT had relaxed. DFT tried only the lowest few paths, and a lower one may exist. Moves between sites, of the spectators too, are taken to be faster than the step.", "known_errors": ["Against 15 barriers of small molecules on Ru, Rh, Ir and NiAl, derived from measurements (three are those of functionals that match molecular beams, one of them RPBE), the mean absolute error was 0.41 eV (46% of the mean size) in rev-vdW-DF2, 0.50 (55%) in r²SCAN+rVV10, 0.35 (39%) in optB88-vdW and 0.16 (18%) in RPBE. On average rev-vdW-DF2 put the 7 from the gas 0.56 eV (77%) too low, the 5 splittings on the surface 0.29 eV (31%) too low and the 3 recombinations 0.28 eV (22%) too high. In rev-vdW-DF2, 29 differences between them of over 0.2 eV (0.87 on average) were 58% off, and 86% had the right sign. So rev-vdW-DF2 missed our pass mark (0.2 eV and 25%, with differences under 50% off and 85% right in sign). RPBE met it. Trends between faces are barely tested. No measured case had a halogen, a precursor or a large ligand, or was on Mo or a silicide.", "In all 26 whole reactions that were checked against tabulated enthalpies (of metal halides, carbonyls and RuO₄), all four methods put the way from the gaseous precursor to the film too far uphill, by a mean 1.6 to 1.9 eV a molecule (47% to 57% of the mean size). Their spread doesn't show this error, and how it's shared among the steps is unknown.", "That check is of clean faces. Among spectators only two values were checked, water's binding among O on Ru and CO's barrier to burning among O on Rh (with 0.44 of a layer, against the measured 0.5), and the mean absolute error was 0.18 eV (20% of the mean size) in rev-vdW-DF2, 0.33 (37%) in r²SCAN+rVV10, 0.18 (21%) in optB88-vdW and 0.27 (30%) in RPBE. These are too few for a pass.", "A lower arrangement may exist. A fragment that is no step's reactant has seldom had such a start.", "Of 161 random states and tops on covered faces, a search twice as long from another seed found one lower by over 0.1 eV for 29 (18%), by 1.12 eV at most, and only a higher one for 25. It found one for 1 of the 2 that had none.", "In 14 random cases with no spin in the narrower cells, VASP's r²SCAN+rVV10 gave the saddles' heights over their two ends within 0.008 eV of this program's on average (1.0% of their mean size), and 0.04 eV at worst."], "outcome": "The top is a saddle that was converged on DFT's forces, with a negative curvature along its mode. DFT relaxations from its two sides gave the structures before and after it. Those could stop at 0.05 eV/Å, so either may be a shelf and no true minimum.", "top_above_the_reactants_eV": {"covered": {"rev-vdW-DF2": 1.4, "r²SCAN+rVV10": 1.12, "optB88-vdW": 1.64, "RPBE": 2.31, "range": "1.19 eV, 74% of their mean size (0.52 eV without RPBE)"}, "clean": {"rev-vdW-DF2": 1.8, "r²SCAN+rVV10": 1.8, "optB88-vdW": 1.92, "RPBE": 2.12}}, "rise_of_the_top_from_the_clean_face_eV": {"rev-vdW-DF2": 3.46, "r²SCAN+rVV10": 3.2, "optB88-vdW": 3.41, "RPBE": 4.62, "range": "1.42 eV, 39% of their mean size (0.26 eV without RPBE)", "signs": "agree"}, "rates": {"about": "By transition-state theory, at kT/h over the highest in free energy of the top and the two sides, with no tunnelling, diffusion or count of equivalent paths. Where two fragments meet, a constant is per site, and is to be multiplied by both coverages. The adsorbate's atoms vibrate harmonically on a rigid slab, with imaginary modes and those under 50 cm⁻¹ raised to that, which understates the entropy of what is loosely bound. They leave out the layer's own vibrations and the entropy of its arrangements. The products apart have no energy here, so no rise to them is counted.", "°C": [200, 300, 400], "forward": {"rev-vdW-DF2_zero_point_change_to_the_top_eV": -0.13, "rev-vdW-DF2_prefactor_over_the_top_at_300_°C_per_s": "2.3e+11", "log10_rate_constant_per_s": {"rev-vdW-DF2": [-2.2, 0.2, 1.8], "r²SCAN+rVV10": [0.9, 2.7, 4.0], "optB88-vdW": [-4.7, -1.9, 0.1], "RPBE": [-11.9, -7.8, -5.0], "range": [12.8, 10.5, 9.0], "range_without_RPBE": [5.6, 4.6, 3.9]}}}, "in_rev-vdW-DF2": {"apart": {"Ir(MeCp)(chd)*": "Ir to 3 Ir; C to 1 Ir (×4)", "O*": "O to 3 Ir"}, "along_the_path": {"before": {"eV_against_the_top_on_the_structures_mesh": -0.6, "parting_C21–H22_Å": 1.2, "forming_H22–O29_Å": 2.65, "bonded": "Ir to 5 Ir; C to 1 Ir (×6); H to 1 Ir; O to 3 Ir"}, "top": {"eV_against_the_top_on_the_structures_mesh": 0.0, "parting_C21–H22_Å": 1.35, "forming_H22–O29_Å": 1.51, "bonded": "Ir to 5 Ir; C to 1 Ir (×6); H to 1 Ir; O to 2 Ir"}, "after": {"eV_against_the_top_on_the_structures_mesh": -1.48, "parting_C21–H22_Å": 4.33, "forming_H22–O29_Å": 0.99, "bonded": "Ir to 5 Ir; C to 1 Ir (×6); O to 2 Ir"}}, "at_the_top": {"bonds_to_the_slab_Å": {"Ir1–Ir(s)": [2.69, 2.72, 2.79, 2.81, 2.87], "C6–Ir(s)": [2.19], "C9–Ir(s)": [2.12], "C11–Ir(s)": [2.18], "C13–Ir(s)": [2.23], "C19–Ir(s)": [2.15], "C21–Ir(s)": [2.31], "H22–Ir(s)": [1.93], "O29–Ir(s)": [2.02, 2.09]}, "own_bonds_Å": {"C2–C6": 1.51, "Ir1–C7": 2.25, "C6–C7": 1.53, "C7–C9": 1.51, "C9–C11": 1.51, "C6–C13": 1.45, "C11–C13": 1.47, "Ir1–C15": 2.14, "Ir1–C17": 2.23, "C15–C17": 1.42, "C17–C19": 1.47, "C19–C21": 1.47, "C21–H22": 1.35, "C21–C24": 1.53, "Ir1–C27": 2.23, "C15–C27": 1.43, "C24–C27": 1.5}, "bader_charge_e": -0.23, "bader_charges_e": {"Ir1": 0.3, "C2": 0.03, "C6": -0.06, "C7": -0.08, "C9": -0.1, "C11": -0.09, "C13": -0.1, "C15": -0.08, "C17": -0.06, "C19": -0.09, "C21": -0.14, "C24": 0.06, "C27": -0.06, "O29": -0.79}, "work_function_eV": {"the_layer_alone": 6.82, "with_it": 5.13}, "wavenumbers_cm-1": "996i 78 97 116 127 133 159 187 200 229 249 264 313 323 341 352 354 355 374 421 450 452 503 540 558 575 585 616 618 639 733 774 788 810 851 869 871 885 890 909 922 926 938 960 975 985 1000 1010 1017 1028 1073 1087 1117 1134 1138 1145 1177 1181 1194 1228 1243 1266 1295 1308 1341 1346 1359 1372 1413 1420 1432 1438 1447 2882 2883 2904 2997 3005 3013 3018 3028 3029 3033 3060 3077 3081 3148", "to_the_nearest_spectators_Å": ["H18–O(l) 2.19", "H20–O(l) 2.28", "H10–O(l) 2.46"], "structure_Å": "Ir1 0.00 0.00 0.86; C2 3.42 0.54 2.84; H3 4.51 0.68 2.88; H4 3.22 -0.49 2.53; H5 3.04 0.68 3.87; C6 2.78 1.57 1.94; C7 1.25 1.63 1.77; H8 0.85 1.66 2.80; C9 1.03 3.02 1.18; H10 0.03 3.43 1.34; C11 2.19 3.88 1.64; H12 2.00 4.74 2.29; C13 3.26 2.93 1.99; H14 4.15 3.23 2.55; C15 0.31 -0.72 2.86; H16 1.25 -0.43 3.32; C17 0.21 -1.88 2.05; H18 1.11 -2.48 1.85; C19 -1.08 -2.57 1.88; H20 -1.01 -3.65 2.07; C21 -2.34 -1.92 2.29; H22 -3.13 -1.31 1.38; H23 -3.09 -2.64 2.64; C24 -2.19 -0.66 3.13; H25 -3.04 0.02 2.99; H26 -2.22 -0.97 4.20; C27 -0.89 0.06 2.91; H28 -0.85 1.05 3.35; O29 -4.09 -0.19 1.06; Ir(s) -0.41 1.19 -1.52; Ir(s) 0.16 -1.45 -1.55; Ir(s) 2.07 0.27 -0.87; Ir(s) -1.93 -1.95 0.02; Ir(s) -2.55 0.70 -0.03; Ir(s) 3.82 1.98 0.06; Ir(s) 1.50 2.96 -0.88; Ir(s) 3.30 4.73 -0.03; Ir(s) -4.48 -0.94 -0.76; O(l) 1.71 -3.88 0.28; O(l) -0.70 -5.73 1.21; O(l) -0.81 5.27 -0.07"}}, "notes": ["Ir(MeCp)(chd)* is bound differently on the clean face (Ir to 5 Ir; C to 1 Ir (×7)), so the two faces' values are of unlike states.", "Some of the clean face's values are from a cell of another width."], "doubts": ["Some of these results are doubtful; see the notes after them."], "notes_on_the_results": {"doubts": ["Ir(MeCp)(chd)* has a ring that lies on the surface, and holds its Ir by only one carbon, so it's well on the way to splitting.", "In rev-vdW-DF2 1 of 6 starts of Ir(MeCp)(chd)* didn't stay as they were. The lowest of those became Ir(chd)* + (MeCp)*, 0.14 eV below the given state, which may be short-lived.", "Ir(MeCp)(chd)* on the clean face has a ring that lies on the slab, and holds its Ir by only one carbon, so it's well on the way to splitting.", "In rev-vdW-DF2 1 of 4 starts of Ir(MeCp)(chd)* on the clean face didn't stay as they were. The lowest of those became Ir(chd)* + (MeCp)*, 0.50 eV above the given state, which may be short-lived."]}, "run_times": ["a search for a fragment's layers with the learned potential PET-MAD (158 atoms): 4,424 s on 16 vCPUs (AMD EPYC).", "anneals by molecular dynamics, and relaxations with a learned potential, and not DFT (134 atoms): 85 s on one shared H100.", "relaxations with a learned potential, and not DFT (134 atoms): 1 s on one shared H100.", "rev-vdW-DF2 relaxation of a slab in our DFT code, 4 runs (134 atoms): 183 to 268 s each on 16 vCPUs (AMD EPYC, Intel Xeon).", "rev-vdW-DF2 single point on a slab in our DFT code, with a search for lower electronic states, 4 runs (134 to 163 atoms): 111 to 1,793 s each on 16 vCPUs (AMD EPYC, Intel Xeon).", "a search for a fragment's poses with the learned potential PET-MAD (148 atoms): 3,500 s on 16 vCPUs (Intel Xeon).", "a search for a step's saddles with the learned potential PET-MAD, 3 runs (149 to 163 atoms): 3,289 to 4,616 s each on 16 vCPUs (AMD EPYC, Intel Xeon).", "a search for a fragment's poses among spectators with the learned potential PET-MAD (162 atoms): 1,751 s on 16 vCPUs (AMD EPYC).", "rev-vdW-DF2 search for a saddle and its ends in our DFT code, with the learned potential PET-MAD choosing the steps, 2 runs (163 atoms): 4,259 to 5,273 s each on 16 vCPUs (Intel Xeon).", "r²SCAN+rVV10 single point on a slab in our DFT code, with a search for lower electronic states, 2 runs (134 to 163 atoms): 403 to 823 s each on 16 vCPUs (AMD EPYC, Intel Xeon).", "optB88-vdW single point on a slab in our DFT code, with a search for lower electronic states, 2 runs (134 to 163 atoms): 137 to 332 s each on 16 vCPUs (AMD EPYC, Intel Xeon).", "RPBE single point on a slab in our DFT code, with a search for lower electronic states, 2 runs (134 to 163 atoms): 88 to 224 s each on 16 vCPUs (AMD EPYC, Intel Xeon).", "rev-vdW-DF2 force constants of an adsorbate by finite differences in our DFT code, 5 runs (163 atoms): 1,809 to 6,503 s each on 16 vCPUs (AMD EPYC, Intel Xeon)."]}